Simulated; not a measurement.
{"formula": "MgZn2S3", "space_group": "Cmc2_1", "property": "band gap", "method": {"name": "HSE06, without phonons or spin–orbit coupling, but for the values that name the coupling", "program": "dft", "known_error": "In our tests on 150 semiconductors to which it gave 1 to 4 eV, HSE06 missed the measured gap by 0.3 eV on average, and was up to about 1 eV too narrow in ionic ones."}, "structure": {"cell": {"a": 11.644, "b": 6.723, "c": 6.317}, "sites": [["Mg", "4a", 0, 0.1704, 0], ["Zn", "8b", 0.1686, 0.3349, 0.4986], ["S", "4a", 0, 0.1779, 0.6125], ["S", "8b", 0.1726, 0.3394, 0.1278]], "relaxed_in": "r²SCAN", "starting_structure": "a calculated one from the Alexandria database"}, "values": {"band_gap_eV": 3.83, "gap_type": "direct", "valence_top_at": "Γ", "conduction_bottom_at": "Γ", "least_direct_gap_eV": 3.83, "band_gap_with_spin_orbit_eV": 3.81}, "ground_state": {"method": "r²SCAN", "program": "dft", "energy_above_hull_meV_per_atom": 17, "band_gap_eV": 3.25, "magnetic_order": "none"}, "notes_on_the_results": {"notes": ["The gap with spin–orbit coupling is HSE06's, less the 0.02 eV that the coupling takes from the gap in r²SCAN on this structure."]}, "run_times": {"this_property": ["HSE06 single point (12 atoms, 3×3×3 k-mesh): 10 s on 16 vCPUs (AMD EPYC).", "r²SCAN+SOC single point with band energies (12 atoms, 36 k-points, with a search for the band edges over many further k-points): 31 s on 16 vCPUs (AMD EPYC).", "Together these used 11 vCPU-minutes.", "Of these, the runs added for a study of the band edges with spin–orbit coupling (methods run: r²SCAN+SOC) used 8.3 vCPU-minutes.", "A calculation may also rest on runs that weren't added for it."]}}